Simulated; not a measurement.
{"formula": "LuCuO2", "space_group": "P6_3/mmc", "property": "spin–orbit splittings at the band edges", "method": {"name": "r²SCAN with spin–orbit coupling", "program": "our DFT code", "known_error": "In our tests on 11 semiconductors with no atom heavier than tellurium, r²SCAN's split-off energies were typically 5% under the measured ones (in Carrier and Wei, arXiv:cond-mat/0403409), while its gaps are usually too narrow, and its spin splittings have had only one test against measurement (Sakano et al., arXiv:1205.3005)."}, "notes": ["The bands, and so the gap, were made self-consistent with spin–orbit coupling, with no atom moved.", "The crystal has an inversion, which with time reversal keeps every level twofold, so no band's spins are split.", "r²SCAN puts lutetium's filled 4f level too high, so it may form the valence top here or mix into it, where a real crystal's doesn't.", "The remaining notes are on the crystal's structure and ground state.", "r²SCAN binds monovalent Cu in oxides too weakly against divalent Cu and the metal, by about 0.1 eV for each Cu atom in our test against measurement. So it makes Cu₂O unstable against CuO and Cu, though the real one is stable.", "r²SCAN puts Cu's and Ag's filled d levels too high, so such a compound's gap is typically 0.8 to 1.5 eV too narrow, and can close."], "values": {"r²SCAN_gap_without_the_coupling_eV": 2.76, "r²SCAN_gap_with_the_coupling_eV": 2.73, "valence_top_at": "H", "conduction_bottom_at": "Γ", "valence_spin_splitting_meV": 0, "valence_spin_splitting_coefficient_α_eV_Å": 0, "conduction_spin_splitting_meV": 0, "conduction_spin_splitting_coefficient_α_eV_Å": 0}, "structure": {"cell": {"a": 3.427, "c": 11.379}, "sites": [["Lu", "2a", 0, 0, 0], ["Cu", "2c", "1/3", "2/3", 0.25], ["O", "4f", "1/3", "2/3", 0.0905]], "relaxed_in": "r²SCAN", "starting_structure": "a calculated one from the Alexandria database"}, "ground_state": {"method": "r²SCAN", "program": "our DFT code", "energy_above_hull_meV_per_atom": 31, "magnetic_order": "none"}, "notes_on_the_results": {"notes": ["Without the coupling, neither edge is a threefold level that lies clear of the other bands, so no split-off energy is given.", "The remaining notes are on the crystal's structure and ground state.", "An estimate puts this formula's other structure higher. It rests on a stored DFT result in VASP's r²SCAN, shifted by a fit to the scale of our DFT code's r²SCAN. Only the shift depends on a structure that a learned potential relaxed."]}, "run_times": {"this_property": ["Our DFT code, r²SCAN+SOC single point with band energies (8 atoms, 98 k-points, with a search for the band edges): 63 s on 16 vCPUs (AMD EPYC)."]}}